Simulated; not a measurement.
{"step": "HCOOH* + I* → HCOO* + HI*", "face": "Mo(111)", "about": "Part of a network of reactions for the thermal atomic layer deposition of Mo on itself. The slab was cut from the crystal at rev-vdW-DF2's lattice (a = 3.149 Å), and is 9.7 Å thick, with its lowest 50% of atoms held. In rev-vdW-DF2 its surface energy is 8% above that of the lowest face that was tried, (110). In rev-vdW-DF2's tests of this slab with Cl, CO and an adatom, a finer k-mesh than the energies' moved an energy of adsorption by up to 0.03 eV (1.5%), a wider cell (where the site was the same) by 0.010 eV (0.6%), and more held layers by 0.06 eV (3.7%), where the percentages are of those energies' mean size.", "method": "Plane-wave PAW DFT in our DFT code. rev-vdW-DF2 made the structures and vibrations, from starts that learned potentials proposed, and r²SCAN+rVV10, optB88-vdW and RPBE are single points on those structures. optB88-vdW is close kin to rev-vdW-DF2, so their agreement shows little, and RPBE has no dispersion, so it binds large fragments too weakly. A star marks what is adsorbed. Each fragment is alone in its cell on a clean face, where a film that grows is crowded and rough. Energies are electronic, with no zero-point energy unless they say so. The slab is Mo84, with its lowest 42 atoms held, in a cell of 1.20 nm² by 27.5 Å, with a dipole correction. Its k-mesh is 2×2 shifted for structures and 3×3 shifted for energies, which are extrapolated from a Gaussian smearing of 0.2 eV. Each energy had a search for lower electronic states. rev-vdW-DF2's also tested for a magnet, and the other methods have spin only where it found one. Wavenumbers are with the slab held still, so by the reduced mass the stretch of a bond to one of its atoms is too low, by up to about half where that atom is much the lighter. Reactants and products are each at their lowest found, and apart, from runs that aren't among those timed here. Atoms count as bonded within 1.22 times the sum of their covalent radii plus 0.1 Å, and hollows of different stacking aren't told apart.", "search": "The learned potential PET-MAD began 18 scans and 40 guesses with the bonds half made, and refined the lowest, which it also tried at 24 other places. Another learned potential climbed from 32 copies of the lowest tops. DFT tried 2 of the lowest paths, and a lower one may exist. Moves between sites and conformers are taken to be faster than the step. One calculator jumped between all these structures, which is the likely cause of any warning on its trajectory's energy.", "known_errors": ["Against 15 barriers of small molecules on Ru, Rh, Ir and NiAl, derived from measurements (three are those of functionals that match molecular beams, one of them RPBE), the mean absolute error was 0.41 eV (46% of the mean size) in rev-vdW-DF2, 0.50 (55%) in r²SCAN+rVV10, 0.35 (39%) in optB88-vdW and 0.16 (18%) in RPBE. On average rev-vdW-DF2 put the 7 from the gas 0.56 eV (77%) too low, the 5 splittings on the surface 0.29 eV (31%) too low and the 3 recombinations 0.28 eV (22%) too high. In rev-vdW-DF2, 29 differences between them of over 0.2 eV (0.87 on average) were 58% off, and 86% had the right sign. So rev-vdW-DF2 missed our pass mark (0.2 eV and 25%, with differences under 50% off and 85% right in sign). RPBE met it. Trends between faces are barely tested. No measured case had a halogen, a precursor or a large ligand, or was on Mo or a silicide.", "A random 162 steps were searched again on PET-MAD alone, about three times as hard and from another seed. In rev-vdW-DF2 its top was over 0.1 eV lower (about 14% of a typical barrier) in 24, and that much higher in 11. Only 10 of the lower ones were converged saddles that lead to the products, and those were at most 0.5 eV lower.", "As a test of the program alone, VASP made r²SCAN+rVV10 single points on the same structures for 1099 steps of smaller fragments without spin. Its barriers differed from our DFT code's by a mean 0.004 eV (0.6% of their mean size), and by at most 0.03."], "outcome": "The top is a saddle that was converged on DFT's forces, with a negative curvature along its mode. DFT relaxations from its two sides gave the structures before and after it. Those could stop at 0.05 eV/Å, so either may be a shelf and no true minimum.", "top_above_the_reactants_eV": {"rev-vdW-DF2": 1.44, "r²SCAN+rVV10": 1.53, "optB88-vdW": 1.46, "RPBE": 1.56, "range": "0.12 eV, 8% of their mean size (0.09 eV without RPBE)"}, "reaction_energy_eV": {"rev-vdW-DF2": 1.36, "r²SCAN+rVV10": 1.49, "optB88-vdW": 1.38, "RPBE": 1.37, "range": "0.13 eV, 9% of their mean size (0.13 eV without RPBE)", "signs": "agree"}, "rates": {"about": "By transition-state theory, at kT/h over the highest in free energy of the top and the two sides, with no tunnelling, diffusion or count of equivalent paths. Where two fragments meet, a constant is per site, and is to be multiplied by both coverages. The adsorbate's atoms vibrate harmonically on a rigid slab, with imaginary modes and those under 50 cm⁻¹ raised to that, which understates the entropy of what is loosely bound.", "°C": [200, 300, 400], "forward": {"rev-vdW-DF2_zero_point_change_to_the_top_eV": -0.12, "rev-vdW-DF2_prefactor_over_the_top_at_300_°C_per_s": "4.2e+12", "log10_rate_constant_per_s": {"rev-vdW-DF2": [-1.5, 1.0, 2.7], "r²SCAN+rVV10": [-2.5, 0.2, 2.0], "optB88-vdW": [-1.7, 0.9, 2.6], "RPBE": [-2.8, 0.0, 1.9], "range": [1.3, 1.0, 0.8], "range_without_RPBE": [1.0, 0.8, 0.7]}}, "backward": {"rev-vdW-DF2_zero_point_change_to_the_top_eV": -0.01, "rev-vdW-DF2_prefactor_over_the_top_at_300_°C_per_s": "2.1e+12", "log10_rate_constant_per_s": {"rev-vdW-DF2": [11.6, 11.7, 11.8], "r²SCAN+rVV10": [11.9, 12.0, 12.0], "optB88-vdW": [11.6, 11.7, 11.8], "RPBE": [10.4, 10.8, 11.0], "range": [1.5, 1.2, 1.0], "range_without_RPBE": [0.3, 0.3, 0.2]}}}, "in_rev-vdW-DF2": {"apart": {"HCOOH*": "O to 1 Mo (×2); C to 2 Mo", "I*": "I to 3 Mo", "HI*": "I to 3 Mo", "HCOO*": "O to 2 Mo; O to 1 Mo"}, "along_the_path": {"before": {"eV_against_the_top_on_the_structures_mesh": -0.91, "parting_O4–H5_Å": 0.99, "forming_H5–I6_Å": 2.61, "bonded": "O to 2 Mo; C to 1 Mo; O to 1 Mo; I to 3 Mo"}, "top": {"eV_against_the_top_on_the_structures_mesh": 0.0, "parting_O4–H5_Å": 1.63, "forming_H5–I6_Å": 1.75, "bonded": "O to 2 Mo; O to 1 Mo; I to 3 Mo"}, "after": {"eV_against_the_top_on_the_structures_mesh": -0.16, "parting_O4–H5_Å": 3.06, "forming_H5–I6_Å": 1.75, "bonded": "O to 2 Mo; O to 1 Mo; I to 3 Mo"}}, "at_the_top": {"bonds_to_the_slab_Å": {"O1–Mo(s)": [2.25, 2.26], "O4–Mo(s)": [2.21], "I6–Mo(s)": [2.96, 2.98, 3.2]}, "own_bonds_Å": {"O1–C2": 1.28, "C2–H3": 1.1, "C2–O4": 1.28, "H5–I6": 1.75}, "bader_charge_e": -0.8, "bader_charges_e": {"O1": -1.21, "C2": 1.49, "H3": 0.08, "O4": -1.16, "H5": 0.14, "I6": -0.14}, "work_function_eV": {"clean": 4.27, "with_it": 3.67}, "d_band_centre_of_the_bonded_atoms_when_clean_eV": -0.13, "largest_move_of_a_slab_atom_Å": 0.11, "wavenumbers_cm-1": "281i 52 54 77 139 166 234 270 291 360 680 729 846 1175 1284 1323 1500 2992", "structure_Å": "O1 0.00 0.00 1.44; C2 0.38 0.96 2.20; H3 -0.24 1.20 3.08; O4 1.46 1.61 2.01; H5 1.39 3.17 2.46; I6 1.18 4.87 2.09; Mo(s) 0.80 -0.34 -0.64; Mo(s) -1.78 0.17 0.05; Mo(s) 2.55 1.61 0.09; Mo(s) 1.63 4.02 -0.70; Mo(s) -0.95 4.54 0.03; Mo(s) 3.34 6.00 0.02"}}, "run_times": ["a search for a fragment's poses with the learned potential PET-MAD (89 atoms): 420 s on 16 vCPUs (AMD EPYC).", "a search for a step's saddles with the learned potential PET-MAD (90 atoms): 2,089 s on 16 vCPUs (Intel Xeon).", "rev-vdW-DF2 search for a saddle and its ends in our DFT code, with the learned potential PET-MAD choosing the steps (90 atoms): 1,457 s on 16 vCPUs (Intel Xeon).", "rev-vdW-DF2 relaxation of a slab in our DFT code (84 atoms): 71 s on 16 vCPUs (Intel Xeon).", "rev-vdW-DF2 single point on a slab in our DFT code, with a search for lower electronic states, 3 runs (84 to 90 atoms): 73 to 595 s each on 16 vCPUs (AMD EPYC, Intel Xeon).", "r²SCAN+rVV10 single point on a slab in our DFT code, with a search for lower electronic states, 2 runs (84 to 90 atoms): 220 to 489 s each on 16 vCPUs (AMD EPYC, Intel Xeon).", "optB88-vdW single point on a slab in our DFT code, with a search for lower electronic states, 2 runs (84 to 90 atoms): 70 to 107 s each on 16 vCPUs (AMD EPYC).", "RPBE single point on a slab in our DFT code, with a search for lower electronic states, 2 runs (84 to 90 atoms): 78 to 80 s each on 16 vCPUs (AMD EPYC, Intel Xeon).", "searches for saddles and their ends with a learned potential, and not DFT (90 atoms): 24 s on one shared H100.", "rev-vdW-DF2 force constants of an adsorbate by finite differences in our DFT code (90 atoms): 1,102 s on 16 vCPUs (AMD EPYC)."]}